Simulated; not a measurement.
{"formula": "Hg2SnF8", "space_group": "C2/m", "property": "orbital make-up of the electronic states", "method": {"name": "r²SCAN, with Löwdin's projections of the states", "program": "our DFT code", "known_error": "In our tests on 61 crystals, our DFT code and VASP agreed within 0.05 eV on a centre and 1 point on a share nine times in ten, but another choice of orbitals often changes a share by 10 to 60% of itself, and typically moves a centre by 0.1 eV, or by 0.3 for an early metal's d and 0.7 for a metal's p."}, "notes": ["Our DFT code projects the states on free atoms' orbitals, made orthogonal by Löwdin's method, and our own script averages over energy, so counts and shares are approximate.", "A shell's centre is the mean energy of the middle 80% of its filled states, over all its element's atoms, and its marks are the means around their 10% and 90% points. Its count includes its share of the bonds, so a formally empty shell has one too.", "What a shell has below the lowest energy that is counted, as in the 2s bands of N, O and F, is left out, so its count can be short.", "Energies are from the valence-band top, and states are counted down to −12 eV, or −17 for Hg 5d and Sn 5s. A shell may have gaps between its marks, so its centre is a mean and needn't be a level. Weight in a distant band can pull a mark far out, and the centre too.", "The shares of the highest filled and the lowest empty state are means over any states that are degenerate with them. Those within 0.3 eV can differ, since a flatter band nearby can outweigh that state.", "These states are calculated without spin–orbit coupling, which would split Hg 5d and Sn 5p.", "The remaining notes are on the crystal's structure and ground state.", "The gap of a halide in r²SCAN is typically 25 to 35% too narrow, by our tests.", "With spin–orbit coupling a gap in r²SCAN is usually too narrow, so it needn't be nearer the real one than the gap without."], "caution": "Some of these results are doubtful; see the notes after them.", "structure": {"cell": {"a": 9.487, "b": 7.536, "c": 4.668, "beta": 108.27}, "sites": [["Hg", "4i", 0.3437, 0, 0.6408], ["Sn", "2a", 0, 0, 0], ["F", "4i", 0.1257, 0, 0.7371], ["F", "4i", 0.4101, 0, 0.201], ["F", "8j", 0.1348, 0.1812, 0.2495]], "relaxed_in": "r²SCAN", "starting_structure": "a calculated one from the Alexandria database"}, "values": {"filled_shells": {"Hg 5d": {"electrons_per_atom": 9.9, "centre_eV": -3.46, "lower_mark_eV": -4.9, "upper_mark_eV": -1.1}, "Sn 5s": {"electrons_per_atom": 0.5, "centre_eV": -6.74, "lower_mark_eV": -7.0, "upper_mark_eV": -4.3}, "Sn 5p": {"electrons_per_atom": 0.6, "centre_eV": -4.1, "lower_mark_eV": -5.4, "upper_mark_eV": -2.3}, "F 2p": {"electrons_per_atom": 5.7, "centre_eV": -2.52, "lower_mark_eV": -4.9, "upper_mark_eV": -0.9}}, "shares_within_0.3_eV_of_the_valence_band_top_percent": {"F 2p": 70, "Hg 5d": 29, "the rest": 1}, "shares_within_0.3_eV_of_the_conduction_band_bottom_percent": {"Sn 5s": 13, "F 2p": 10, "Hg 5d": 2, "the rest": 74}, "shares_of_the_highest_filled_state_percent": {"F 2p": 71, "Hg 5d": 29, "the rest": 1}, "shares_of_the_lowest_empty_state_percent": {"Sn 5s": 14, "F 2p": 8, "Hg 5d": 2, "the rest": 76}}, "ground_state": {"method": "r²SCAN", "program": "our DFT code", "energy_above_hull_meV_per_atom": 6, "magnetic_order": "none"}, "notes_on_the_results": {"notes": ["The rest of the states lies in shells that aren't named, such as most elements' outer s, or in no orbital, as between the atoms. At the conduction-band bottom it is so large that the named shells are a poor description. Most metals' empty p shells aren't projected on, so their neighbours' counts and shares take in part of that weight."]}, "run_times": {"this_property": ["Our DFT code, r²SCAN single point with density of states (11 atoms, 150 k-points, 1,300-point k-mesh for the density of states): 27 s on 16 vCPUs (Intel Xeon)."]}}